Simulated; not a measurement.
{"formula": "Y4CNS2", "space_group": "P2/m", "property": "electric field gradients and quadrupole couplings", "method": {"name": "r²SCAN", "program": "dft", "known_error": "In our tests on 74 crystals, 83 quadrupole couplings of various elements lay typically 10% from the measured ones, and within 25% four times in five, though small ones can be far off."}, "notes": ["The gradients are for atoms at rest. Vzz is the tensor's principal value of largest size. A coupling is the size of eQVzz/h, for the isotope's tabulated quadrupole moment Q (Stone, IAEA, INDC(NDS)-0833, 2021). A site's number counts its element's sites in the structure's order.", "At Y1, Y2, C, S1 and S2, a coarser mesh of k-points may change the gradient by up to a quarter, or by 0.04 × 10²¹ V/m² where it is small."], "structure": {"cell": {"a": 6.349, "b": 3.675, "c": 6.63, "beta": 108.66}, "sites": [["Y", "2m", 0.2621, 0, 0.7896], ["Y", "2n", 0.2373, 0.5, 0.2129], ["C", "1a", 0, 0, 0], ["N", "1e", 0.5, 0.5, 0], ["S", "1f", 0, 0.5, 0.5], ["S", "1g", 0.5, 0, 0.5]], "relaxed_in": "r²SCAN", "starting_structure": "a calculated one from the Alexandria database"}, "values": {"sites": {"Y1": {"Vzz_1e21_V_per_m2": -3.63, "asymmetry": 0.16}, "Y2": {"Vzz_1e21_V_per_m2": 3.44, "asymmetry": 0.33}, "C": {"Vzz_1e21_V_per_m2": 0.28, "asymmetry": 0.58}, "N": {"Vzz_1e21_V_per_m2": -0.41, "asymmetry": 0.26, "Vzz_axis": "at 26° to its shortest bond (to Y)", "isotope": "14N", "quadrupole_coupling_size_MHz": 0.203, "highest_NQR_line_MHz": 0.166}, "S1": {"Vzz_1e21_V_per_m2": 1.39, "asymmetry": 0.21, "isotope": "33S", "quadrupole_coupling_size_MHz": 2.34, "highest_NQR_line_MHz": 1.18}, "S2": {"Vzz_1e21_V_per_m2": 1.57, "asymmetry": 0.17, "isotope": "33S", "quadrupole_coupling_size_MHz": 2.63, "highest_NQR_line_MHz": 1.32}}}, "ground_state": {"method": "r²SCAN", "program": "dft", "energy_above_hull_meV_per_atom": 14, "magnetic_order": "none"}, "notes_on_the_results": {"notes": ["By Löwdin's projections, N's p orbital along the axis of Vzz holds 1.43 electrons, and the two across it 1.42 each on average. These counts move charge from anions to cations, so they compare only between sites with like neighbours, and to about 0.03 electron. In our tests an imbalance of under 0.2 electron followed the gradient poorly."]}, "run_times": {"this_property": ["r²SCAN single point with electric field gradients, 2 runs (8 atoms): 13 s (1,260 k-points) and 23 s (2,662 k-points) on 16 vCPUs (AMD EPYC).", "r²SCAN single point (8 atoms, 616 k-points): 11 s on 16 vCPUs (AMD EPYC).", "Together these used 13 vCPU-minutes."]}}